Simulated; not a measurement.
{"formula": "Ba3CaTi2O8", "space_group": "P-3m1", "property": "elastic stiffness", "method": {"name": "r²SCAN, from the stresses under strains of about 1% with the atoms relaxed, at 0 K", "program": "dft", "known_error": "In our tests of r²SCAN on semiconductors and insulators without moments, the bulk modulus was typically 6% from the measured one (167 crystals), and the shear modulus 4%, mostly too high (57)."}, "notes": ["The constants are the independent ones, in Voigt's notation, with x along a and y in the plane of a and b.", "The first three moduli are a polycrystal's, as Hill's means of Reuss's and Voigt's bounds, and they give the sound speeds and the Debye temperature. The hydrostatic bulk modulus is a single crystal's, in the limit of zero pressure. The minimum conductivity is Cahill's estimate of what vibrations alone would carry in the same solid fully disordered, at high temperature, and isn't the crystal's.", "An elastically stable crystal can still have unstable vibrations.", "The remaining notes are on the crystal's structure and ground state.", "In a wide-gap oxide of Ti, V, Nb, Ta, Mo or W, the gap in r²SCAN is typically 0 to 15% below the measured edge of absorption, by our tests."], "values": {"bulk_modulus_GPa": 78.4, "shear_modulus_GPa": 31.5, "young_modulus_GPa": 83.3, "poisson_ratio": 0.32, "elastically_stable": true, "elastic_constants_GPa": {"C11": 119, "C12": 51.4, "C13": 47.0, "C33": 188, "C44": 24.3, "C14": -10.5}, "density_g_per_cm3": 4.8, "hydrostatic_bulk_modulus_GPa": 77.1, "bulk_modulus_bounds_GPa": [77.1, 79.6], "shear_modulus_bounds_GPa": [27.7, 35.2], "universal_anisotropy_index": 1.4, "bulk_over_shear_modulus": 2.49, "young_moduli_along_x_y_z_GPa": [83.8, 83.8, 162], "linear_compressibilities_along_x_y_z_per_TPa": [5.1, 5.1, 2.77], "longitudinal_sound_speed_km_per_s": 5.0, "transverse_sound_speed_km_per_s": 2.56, "mean_sound_speed_km_per_s": 2.87, "debye_temperature_K": 334, "minimum_lattice_thermal_conductivity_W_per_m_K": 0.86}, "structure": {"cell": {"a": 5.973, "c": 7.56}, "sites": [["Ba", "1a", 0, 0, 0], ["Ba", "2d", "1/3", "2/3", 0.3462], ["Ca", "1b", 0, 0, 0.5], ["Ti", "2d", "1/3", "2/3", 0.79], ["O", "2d", "1/3", "2/3", 0.0252], ["O", "6i", 0.1717, 0.8283, 0.6937]], "relaxed_in": "r²SCAN", "starting_structure": "a calculated one from the Alexandria database"}, "ground_state": {"method": "r²SCAN", "program": "dft", "energy_above_hull_meV_per_atom": 9, "magnetic_order": "none"}, "run_times": {"this_property": ["r²SCAN relaxation in a fixed cell for the elastic constants, 5 runs (14 atoms, 100 k-points): from 9 s (3 steps) to 19 s (6 steps) on 16 vCPUs (AMD EPYC), summing to 72 s."]}}